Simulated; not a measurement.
{"formula": "SrAg2Ga2", "space_group": "I4/mmm", "property": "plasma frequency and Fermi velocity", "method": {"name": "r²SCAN", "program": "The DFT code and BoltzTraP2 26.3.1", "known_error": "In our tests on 28 metals, its plasma frequencies missed the measured ones by 13% in the median and were mostly too high, most of all in the magnets Fe and FeSn, at 1.7 and 2.6 times the measured."}, "notes": ["BoltzTraP2 interpolated the bands from 180 irreducible k-points. The sums over the Fermi surface are at 300 K, without spin–orbit coupling. The plasma frequency is Drude's, unscreened. All electrons are taken to have one mean free path λ, which isn't calculated. Correlations that make electrons heavier are left out."], "caution": "The crystal's structure or ground state is in some doubt; see the notes after the results.", "structure": {"cell": {"a": 4.664, "c": 10.058}, "sites": [["Sr", "2a", 0, 0, 0], ["Ag", "4d", 0, 0.5, 0.25], ["Ga", "4e", 0, 0, 0.3753]], "relaxed_in": "r²SCAN", "starting_structure": "a calculated one from the Alexandria database"}, "values": {"plasma_frequency_eV": 5.28, "rms_fermi_velocity_1e5_m_per_s": 7.49, "resistivity_times_mean_free_path_1e-16_ohm_m2": 14.4, "lowest_plasma_frequency_eV": 4.85, "highest_plasma_frequency_eV": 6.07, "resistivity_times_mean_free_path_along_best_axis_1e-16_ohm_m2": 12.5, "resistivity_times_mean_free_path_along_worst_axis_1e-16_ohm_m2": 15.5}, "ground_state": {"method": "r²SCAN", "program": "dft", "energy_above_hull_meV_per_atom": 23, "magnetic_order": "none"}, "notes_on_the_results": {"notes": ["The plasma frequency is 4.85 eV in the ab plane and 6.07 along c, with a root mean square of 5.28. On their own k-mesh, these sums have 0.42 states per eV and atom at the Fermi level.", "The resistivity times λ is 15.5 × 10⁻¹⁶ Ω m² in the ab plane and 12.5 along c, with a harmonic mean of 14.4.", "The remaining notes are on the crystal's structure and ground state.", "Learned potentials relaxed some other structures of this formula and put them higher, and DFT didn't calculate them, so one may still be lower."]}, "run_times": {"this_property": ["r²SCAN single point with band energies, 3 runs (5 atoms, 400 k-points): from 13 s (bands at 180 k-points) to 30 s (bands at 320 k-points) on 4 vCPUs (AMD EPYC), summing to 58 s.", "BoltzTraP2, band interpolation and Boltzmann transport, 2 runs (5 atoms, 4 bands): 17 s (84 irreducible k-points) and 21 s (180 irreducible k-points) on 4 vCPUs (AMD EPYC).", "Together these used 6.4 vCPU-minutes."]}}